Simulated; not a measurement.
{"formula": "Rb2CaF4", "space_group": "I4/mmm", "property": "orbital make-up of the electronic states", "method": {"name": "r²SCAN, with Löwdin's projections of the states", "program": "our DFT code", "known_error": "In our tests on 61 crystals, our DFT code and VASP agreed within 0.05 eV on a centre and 1 point on a share nine times in ten, but another choice of orbitals often changes a share by 10 to 60% of itself, and typically moves a centre by 0.1 eV, or by 0.3 for an early metal's d and 0.7 for a metal's p."}, "notes": ["Our DFT code projects the states on free atoms' orbitals, made orthogonal by Löwdin's method, and our own script averages over energy, so counts and shares are approximate.", "A shell's centre is the mean energy of the middle 80% of its filled states, over all its element's atoms, and its marks are the means around their 10% and 90% points. Its count includes its share of the bonds, so a formally empty shell has one too.", "What a shell has below the lowest energy that is counted, as in the 2s bands of N, O and F, is left out, so its count can be short.", "Energies are from the valence-band top, and states are counted down to −12 eV, or −17 for Rb 4p. A shell may have gaps between its marks, so its centre is a mean and needn't be a level. Weight in a distant band can pull a mark far out, and the centre too.", "The shares of the highest filled and the lowest empty state are means over any states that are degenerate with them. Those within 0.3 eV can differ, since a flatter band nearby can outweigh that state.", "The empty d shell of Ca is projected on for the shares, and not for the counts.", "The d shell of Ca is wide enough to take in part of the neighbours' states, so its weight in the filled states can be too high.", "These states are calculated without spin–orbit coupling, which would split Rb 4p.", "The remaining notes are on the crystal's structure and ground state.", "The gap of a halide in r²SCAN is typically 25 to 35% too narrow, by our tests."], "caution": "Some of these results are doubtful; see the notes after them.", "structure": {"cell": {"a": 4.418, "c": 14.05}, "sites": [["Rb", "4e", 0, 0, 0.3528], ["Ca", "2a", 0, 0, 0], ["F", "4c", 0, 0.5, 0], ["F", "4e", 0, 0, 0.1595]], "relaxed_in": "r²SCAN", "starting_structure": "a calculated one, made by putting other elements into a structure from the Materials Project or the Crystallography Open Database and relaxing it with the learned potential PET-OMat"}, "values": {"filled_shells": {"Rb 4p": {"electrons_per_atom": 6.0, "centre_eV": -7.24, "lower_mark_eV": -7.4, "upper_mark_eV": -7.1}, "F 2p": {"electrons_per_atom": 5.8, "centre_eV": -0.68, "lower_mark_eV": -1.5, "upper_mark_eV": -0.1}}, "shares_within_0.3_eV_of_the_valence_band_top_percent": {"F 2p": 97, "Ca 3d": 1, "the rest": 2}, "shares_within_0.3_eV_of_the_conduction_band_bottom_percent": {"F 2p": 1, "Ca 3d": 1, "the rest": 98}, "shares_of_the_highest_filled_state_percent": {"F 2p": 97, "the rest": 3}, "shares_of_the_lowest_empty_state_percent": {"Ca 3d": 1, "the rest": 99}}, "ground_state": {"method": "r²SCAN", "program": "our DFT code", "energy_above_hull_meV_per_atom": 6, "magnetic_order": "none"}, "notes_on_the_results": {"notes": ["The highest energy at which Rb 4p holds most of the states is −7.02 eV, and the next band begins 4.95 eV above that.", "The rest of the states lies in shells that aren't named, such as most elements' outer s, or in no orbital, as between the atoms. At the conduction-band bottom it is so large that the named shells are a poor description. Most metals' empty p shells aren't projected on, so their neighbours' counts and shares take in part of that weight."]}, "run_times": {"this_property": ["Our DFT code, r²SCAN single point with density of states, 2 runs (7 atoms, 6×6×6 k-mesh, 13×13×13 k-mesh for the density of states): 6 to 7 s each on 16 vCPUs (Intel Xeon).", "Of these, the runs added for the analysis of the shells (methods run: r²SCAN) used 1.9 vCPU-minutes.", "Of these, the runs added for the analysis of the band edges (methods run: r²SCAN) used 96 vCPU-seconds.", "A calculation may also rest on runs that weren't added for it."]}}